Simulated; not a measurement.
{"formula": "Sc3Mg2Zn2", "space_group": "C2/m", "property": "electric field gradients and quadrupole couplings", "method": {"name": "r²SCAN", "program": "dft", "known_error": "In our tests on 74 crystals, 83 quadrupole couplings of various elements lay typically 10% from the measured ones, and within 25% four times in five, though small ones can be far off."}, "notes": ["The gradients are for atoms at rest. Vzz is the tensor's principal value of largest size. A coupling is the size of eQVzz/h, for the isotope's tabulated quadrupole moment Q (Stone, IAEA, INDC(NDS)-0833, 2021). A site's number counts its element's sites in the structure's order."], "caution": "Some of these results are doubtful; see the notes after them.", "values": {"sites": {"Sc1": {"Vzz_1e21_V_per_m2": -1.25, "asymmetry": 0.59, "Vzz_axis": "towards a neighbouring Zn", "isotope": "45Sc", "quadrupole_coupling_size_MHz": 6.64, "highest_NQR_line_MHz": 1.37}, "Sc2": {"Vzz_1e21_V_per_m2": -0.81, "asymmetry": 0.99, "isotope": "45Sc", "quadrupole_coupling_size_MHz": 4.3, "highest_NQR_line_MHz": 0.824}, "Mg": {"Vzz_1e21_V_per_m2": -0.35, "asymmetry": 0.95, "isotope": "25Mg", "quadrupole_coupling_size_MHz": 1.69, "highest_NQR_line_MHz": 0.45}, "Zn": {"Vzz_1e21_V_per_m2": 1.98, "asymmetry": 0.25, "isotope": "67Zn", "quadrupole_coupling_size_MHz": 5.84, "highest_NQR_line_MHz": 1.73}}}, "structure": {"cell": {"a": 10.054, "b": 4.633, "c": 6.124, "beta": 91.94}, "sites": [["Sc", "2a", 0, 0, 0], ["Sc", "4i", 0.3841, 0, 0.3224], ["Mg", "4i", 0.3062, 0, 0.8165], ["Zn", "4i", 0.1117, 0, 0.4277]], "relaxed_in": "r²SCAN", "starting_structure": "a calculated one from the Alexandria database"}, "ground_state": {"method": "r²SCAN", "program": "dft", "energy_above_hull_meV_per_atom": 64, "magnetic_order": "none"}, "notes_on_the_results": {"notes": ["At Mg and Zn, a coarser mesh of k-points may change the gradient by up to a quarter, or by 0.04 × 10²¹ V/m² where it is small.", "Where the asymmetry is near 1, Vzz's sign and axis say little."]}, "run_times": {"this_property": ["r²SCAN single point with electric field gradients, 2 runs (7 atoms): 13 s (1,536 k-points) and 23 s (2,688 k-points) on 16 vCPUs (AMD EPYC)."]}}